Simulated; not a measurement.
{"formula": "Cu2SiS3", "space_group": "Cc", "property": "large polarons", "method": {"name": "r²SCAN, by Fröhlich's model and Feynman's solution of it, from the band masses, the Born charges and the vibrations at Γ", "program": "dft", "known_error": "In our tests on six simple semiconductors and halides, the electrons' coupling lay within 20% of the value that follows from measurements in five (listed by Devreese, arXiv:cond-mat/0004497) and was half of it in CuCl (whose measured phonon we took from memory), and holes, edges of d or f bands and compounds of Pb, Bi or Po weren't tested."}, "notes": ["Masses are in electron masses, at the polar phonons' energy from each band edge, and α is the Fröhlich coupling. The model leaves out short-range forces, which can trap a carrier whatever its α.", "Here k is in the reciprocal vectors of the cell that is given.", "The remaining notes are on the crystal's structure and ground state.", "r²SCAN puts Cu's and Ag's filled d levels too high, so such a compound's gap is typically 0.6 to 1.1 eV too narrow, and can close."], "values": {"electron_frohlich_coupling": 0.215, "electron_polaron_binding_meV": 11, "electron_polaron_mass_m_e": 0.32, "hole_frohlich_coupling": null, "hole_polaron_binding_meV": null, "hole_polaron_mass_m_e": null, "mean_longitudinal_polar_phonon_meV": 49}, "structure": {"cell": {"a": 6.308, "b": 11.102, "c": 6.288, "beta": 108.31}, "sites": [["Cu", "4a", 0, 0.0875, 0], ["Cu", "4a", 0.0003, 0.2551, 0.4978], ["Si", "4a", 0.0216, 0.4152, 0.0203], ["S", "4a", 0.3716, 0.4158, 0.117], ["S", "4a", 0.3824, 0.2387, 0.6178], ["S", "4a", 0.3868, 0.0757, 0.1448]], "relaxed_in": "r²SCAN", "starting_structure": "a calculated one from the Materials Project"}, "ground_state": {"method": "r²SCAN", "program": "dft", "energy_above_hull_meV_per_atom": 6, "magnetic_order": "none"}, "notes_on_the_results": {"notes": ["ε∞ is 7.90 and ε₀ is 9.73, and 1/ε∞ − 1/ε₀, as a mean over directions, is 0.0236. The longitudinal polar modes that screen most lie between 34 and 71 meV.", "Electrons, at Γ: the conductivity mass is 0.31, and α uses ⟨√m⟩² = 0.29. Summed over the polar modes, α is 0.22, and with a mean phonon of 49 meV the length √(ħ/2mω) is 16.2 Å. The polaron is bound by 10.7 meV, and its mass is 0.32. Another valley at the zone-boundary point k = (0, 1, 0), 0.13 eV further from the gap, is left out.", "Holes, at Γ: the conductivity mass is 1.2, and α uses ⟨√m⟩² = 1.4. Summed over the polar modes, α is 0.46, and with a mean phonon of 50 meV the length √(ħ/2mω) is 7.5 Å. The polaron is bound by 22.9 meV, and its mass is 1.3. With the band's anisotropy, the coupling adds to the polaron's mass, to first order, as α = 0.64 would in a round band. By direction and band, the masses run from about 0.47 to 11 or more, so one mass stands for them only roughly. Another valley at a point near the zone-boundary point k = (0, 1, 0), 0.10 eV further from the gap, is left out. None of these numbers for the holes counts as a value, since in some directions their band turns back short of the energy at which its mass is fitted, so that the fitted masses jump from one direction to the next.", "Each band within 0.12 eV of an edge is calculated out to 0.4 Å⁻¹ from it, and interpolated smoothly between the calculated directions. The conductivity mass is from the carriers' mean squared speed in those bands, by Boltzmann's weights. Their kT is set to two fifths of the phonons' energy, so that a parabolic band's current would be carried at that energy.", "For the coupling and the range of masses, a band is taken as a parabola in each direction, which understates α and the polaron's mass where it flattens further out. Where it doesn't reach the phonons' energy, the parabola is fitted where it comes nearest to that, and is rough. In the coupling, a split-off band counts by its Boltzmann factor at 300 K, or is left out if it's over 0.04 eV away and flat in some direction. A polaron's mass is the conductivity mass times the factor that Feynman's whole solution gives for the ellipsoid that best fits its band."]}, "run_times": {"this_property": ["r²SCAN DFPT Γ-point phonons, permittivity and Born charges with their ground state (12 atoms, 80 k-points, 504-point k-mesh for the field's response in a reduced basis): 17 min on 16 vCPUs (Intel Xeon).", "r²SCAN single point with band energies (12 atoms, 45 k-points, bands at 105 k-points): 16 s on 16 vCPUs (Intel Xeon).", "r²SCAN single point with band energies, 7 runs (12 atoms, 45 k-points): from 9 s (bands at 1 k-point) to 77 s (bands at 169 k-points) on 4 vCPUs, summing to 2.7 min.", "Together these used 4.7 vCPU-hours."]}}